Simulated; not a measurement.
{"formula": "La2Ni2O5", "space_group": "C2/c", "property": "lattice thermal conductivity", "of": {"temperature_K": 600}, "method": {"name": "the phonons' Boltzmann equation with three-phonon, four-phonon and isotope scattering but none by spins, and wave-like tunnelling between branches, on forces from r²SCAN+U", "program": "The DFT code, phono3py 4.13 and FourPhonon 1.3, with our own scripts for the force constants", "known_error": "In our tests near 300 K, some in PBEsol, crystals that were too anharmonic for this method or had imaginary modes came out at 0.3 to 4 times the measured value."}, "notes": ["The crystal is taken as perfectly ordered, and any mixing of its elements on one kind of site, as in a solid solution, would usually lower the conductivity, and greatly if their masses differ widely.", "The forces are those of the antiferromagnetic state that was calculated, at 0 K. Heat that the spins carry is left out, and so is their scattering of phonons. That scattering would lower the lattice's part, above all where the spins are disordered. In our test at 300 K, MnF₂, MnO and MnTe, and NiO and Fe₂O₃ with a U, came out at 0.7 to 1.4 times their measured conductivities, but Cr₂O₃ at 3.4 times.", "An element's sites are numbered in the order in which the structure lists them.", "Wavevectors q are in the reciprocal axes of the conventional cell.", "The remaining notes are on the crystal's structure and ground state.", "In our tests on oxides of divalent Mn or Ni, the gap in r²SCAN with a U was mostly too narrow, by up to 1.8 eV.", "r²SCAN+U can choose the wrong magnetic order, or give one to a crystal that really has none."], "caution": "Some of these results are doubtful; see the notes after them.", "values": {"conductivity_W_per_m_K": null}, "structure": {"cell": {"a": 7.837, "b": 7.805, "c": 7.513, "beta": 94.45}, "sites": [["La", "8f", 0.2483, 0.238, 0.2493], ["Ni", "4a", 0, 0, 0], ["Ni", "4b", 0, 0.5, 0], ["O", "4e", 0, 0.5561, 0.25], ["O", "8f", 0.0316, 0.2329, 0.4563], ["O", "8f", 0.2317, 0.0364, 0.9752]], "relaxed_in": "r²SCAN+U (U = 2.4 eV on Ni)", "starting_structure": "a calculated one from the Materials Project"}, "ground_state": {"method": "r²SCAN+U", "program": "dft", "energy_above_hull_meV_per_atom": 92, "magnetic_order": "antiferromagnetic"}, "notes_on_the_results": {"notes": ["The conductivity isn't settled, since at 600 K the calculated widths of its phonons are on average 8.5% of their frequencies, and we trust this perturbation theory only up to 8%. The fitted force constants give no imaginary phonon.", "The solution itself came to 1.74 W/(m K), as a mean over directions. That and the figures below may be far off, and count as no values. In our tests, crystals that were too anharmonic mostly came out at 0.4 to 0.9 times their measured conductivities, but CuI at 4 times. The force constants were fitted to the forces in 78 randomly displaced supercells, with Born charges found by perturbation theory with PBEsol+U, on the crystal as relaxed in that, with a U of 6.2 eV on Ni.", "By direction, the solution came to 1.97 W/(m K) along a, 1.46 along b and 1.77 along c.", "The heat capacity is 3.08 MJ/(m³ K). In displacements as large as classical thermal motion's, the cubic forces are 23% of the harmonic ones. The strongest bonds set that figure, which says little of a loosely held atom. Over all the modes, most of which carry little heat, the phonons' widths are on average 8.5% of their frequencies. Four-phonon collisions make 17% of the scattering of those that carry the heat.", "Half of the heat is carried by phonons below 53 cm⁻¹, and nine tenths below 268, in a spectrum that reaches 696. Half is carried by free paths of over 7.3 nm, in modes that hold 0.59% of the heat capacity. Half is carried by phonons that are faster than 2.7 km/s, and half by those that live longer than 2.4 ps. These medians follow whichever modes still carry the heat, so more scattering can raise them.", "By frequency, in steps of 50 cm⁻¹ from zero, the shares of the heat are 48, 29, 6, 4, 3, 2, 1, 1, 1 and 1%, with 4% above 500. By branch, counted from the lowest at each wavevector, the first 6 carry 17, 33, 18, 3, 4 and 3%, and the other 48 together 23%.", "These are the 8 modes with the largest shares of the heat on this mesh of 350 wavevectors, each with its number of equivalent wavevectors, its frequency, speed and lifetime, and their joint share: branch 2 at q = (1/5, 0, 0), ×2, 27 cm⁻¹, 3.0 km/s, 28 ps, 5.1%; branch 2 at q = (0, 1/5, 0), ×2, 26 cm⁻¹, 2.9 km/s, 27 ps, 4.7%; branch 3 at q = (0, 0, 1/7), ×2, 38 cm⁻¹, 5.7 km/s, 10 ps, 4.2%; branch 3 at q = (1/5, 0, 0), ×2, 53 cm⁻¹, 5.9 km/s, 4.2 ps, 2.8%; branch 3 at q = (0, 1/5, 0), ×2, 44 cm⁻¹, 4.8 km/s, 5.6 ps, 2.6%; branch 2 at q = (1/5, 0, −1/7), ×2, 30 cm⁻¹, 3.8 km/s, 11 ps, 2.5%; branch 2 at q = (0, 1/5, 1/7), ×4, 33 cm⁻¹, 3.3 km/s, 7.0 ps, 2.3%; branch 1 at q = (0, 1/5, 1/7), ×4, 29 cm⁻¹, 2.8 km/s, 8.2 ps, 1.9%. The modes nearest Γ also stand for the longer waves that the mesh misses, so their shares, and those of the lowest frequencies, depend on the mesh. The four-phonon rates are sampled at random, so the lifetime and share of a mode that is scattered mostly that way can be far off.", "It would be 13% higher without four-phonon scattering, the same with one isotope of each element, and the same by relaxation times, which treat every collision as resisting the flow. Tunnelling between modes gives 38% of it, or 0.65 W/(m K), which is left out of the shares of the heat above. Our own correction for the longest sound waves, which phono3py's mesh samples poorly, gives 10% of the conductivity. In grains of 100 nm, whose walls scatter every phonon, it is 1.57 W/(m K), or 90% as much. Of the heat in those grains, tunnelling aside, half is carried below 57 cm⁻¹ and nine tenths below 318, and the lowest three branches carry 62%. With the bulk crystal's tunnelling, the conductivity within such a grain is 1.77 W/(m K) along a, 1.31 along b and 1.62 along c. Tunnelling isn't calculated again for the mean values without four-phonon scattering, with one isotope of each element and in grains, but is held at 0.65 W/(m K).", "By the fitted force constants, the lowest optical mode at Γ is 65 cm⁻¹, moving the atoms mostly along c, with 93% of its kinetic energy on La; and the lowest mode of the waves that double the cell, at q = (0, 0, 1/2), is 34 cm⁻¹, with 63% of its kinetic energy on La, 20% on O (11% on O3) and 16% on Ni. Under 40 cm⁻¹ the fit can be off by tens of cm⁻¹, and can hide a weak instability.", "At 600 K its phonons are strongly damped. Heat then also shifts their frequencies, which is left out, and can change the value by a third or more.", "A separate calculation of its harmonic spectrum, by frozen waves, found no imaginary mode at its own wavevectors.", "The remaining notes are on the crystal's structure and ground state.", "Another structure of this formula, one from the Materials Project in space group Ima2, lies 15 meV per atom below the crystal."]}, "run_times": {"this_property": ["Drawing of randomly displaced supercells: 2 s on 4 vCPUs (AMD EPYC).", "r²SCAN+U single point, 82 runs (spin-polarised): from 25 s (54 atoms, 6 k-points) to 1.9 min (90 atoms, 2×2×2 k-mesh) on 16 vCPUs (AMD EPYC), summing to 75 min.", "PBEsol+U single point, 4 runs (18 atoms, spin-polarised): from 13 s (30 k-points, light settings) to 20 s (45 k-points) on 4 vCPUs (AMD EPYC), summing to 65 s.", "PBEsol+U single point (18 atoms, 192 k-points, spin-polarised): 41 s on 16 vCPUs (AMD EPYC).", "PBEsol+U search for the lowest filling of the orbitals, 2 runs (18 atoms, 16 k-points, spin-polarised, light settings): 14 to 69 s each on 4 vCPUs (AMD EPYC).", "PBEsol+U relaxation (18 atoms, 45 k-points, spin-polarised, 6 steps): 15 s on 16 vCPUs (AMD EPYC).", "PBEsol+U single point with band energies, 3 runs (18 atoms, 192 k-points, spin-polarised): from 24 s (bands at 30 k-points) to 30 s (bands at 58 k-points) on 16 vCPUs (AMD EPYC), summing to 79 s.", "PBEsol+U DFPT permittivity and Born charges with their ground state (18 atoms, 72 k-points, 288-point k-mesh for the field's response in a reduced basis, spin-polarised): 5.7 min on 32 vCPUs (AMD EPYC).", "phono3py and FourPhonon, phonon Boltzmann transport with three-phonon scattering and randomly sampled four-phonon processes, after a fit of force constants to given forces (18 atoms, 350 three-phonon q-points): 8.6 min on 16 vCPUs (AMD EPYC).", "Together these used 26 vCPU-hours."]}}